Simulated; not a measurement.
{"formula": "Y2Co2B2CN", "space_group": "P4mm", "property": "plasma frequency and Fermi velocity", "method": {"name": "r²SCAN", "program": "The DFT code and BoltzTraP2 26.3.1", "known_error": "In our tests on 28 metals, its plasma frequencies missed the measured ones by 13% in the median and were mostly too high, most of all in the magnets Fe and FeSn, at 1.7 and 2.6 times the measured."}, "notes": ["BoltzTraP2 interpolated the bands from 304 irreducible k-points. The sums over the Fermi surface are at 300 K, without spin–orbit coupling. The plasma frequency is Drude's, unscreened. All electrons are taken to have one mean free path λ, which isn't calculated. Correlations that make electrons heavier are left out.", "These are the figures of the magnetic order that is given, and can change much with that order.", "The remaining notes are on the crystal's structure and ground state.", "r²SCAN can give a metal moments that are too large, or that the real one lacks, and can choose the wrong order."], "structure": {"cell": {"a": 3.502, "c": 7.563}, "sites": [["Y", "1a", 0, 0, 0], ["Y", "1b", 0.5, 0.5, 0.3305], ["Co", "2c", 0.5, 0, 0.6713], ["B", "1a", 0, 0, 0.5222], ["B", "1b", 0.5, 0.5, 0.8201], ["C", "1a", 0, 0, 0.3202], ["N", "1b", 0.5, 0.5, 0.0158]], "relaxed_in": "r²SCAN", "starting_structure": "a calculated one from the Open Quantum Materials Database"}, "values": {"plasma_frequency_eV": 2.86, "rms_fermi_velocity_1e5_m_per_s": 2.93, "resistivity_times_mean_free_path_1e-16_ohm_m2": 19.0, "lowest_plasma_frequency_eV": 1.74, "highest_plasma_frequency_eV": 3.27, "resistivity_times_mean_free_path_along_best_axis_1e-16_ohm_m2": 14.2, "resistivity_times_mean_free_path_along_worst_axis_1e-16_ohm_m2": 58.6}, "ground_state": {"method": "r²SCAN", "program": "dft", "energy_above_hull_meV_per_atom": 35, "magnetic_order": "antiferromagnetic"}, "notes_on_the_results": {"notes": ["The plasma frequency is 3.27 eV in the ab plane and 1.74 along c, with a root mean square of 2.86. On their own k-mesh, these sums have 0.42 states per eV and atom at the Fermi level.", "The resistivity times λ is 14.2 × 10⁻¹⁶ Ω m² in the ab plane and 58.6 along c, with a harmonic mean of 19.0."]}, "run_times": {"this_property": ["r²SCAN single point with band energies, 5 runs (16 atoms, 512 k-points, spin-polarised): from 24 s (bands at 56 k-points) to 72 s (bands at 320 k-points) on 16 vCPUs (AMD EPYC), summing to 3.5 min.", "BoltzTraP2, band interpolation and Boltzmann transport, 3 runs (16 atoms): from 5 s (20 bands, 56 irreducible k-points) to 7 s (26 bands, 304 irreducible k-points) on 4 vCPUs (AMD EPYC), summing to 17 s.", "Together these used 56 vCPU-minutes."]}}